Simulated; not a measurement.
{"formula": "Rb2CoCrSe4", "space_group": "Fddd", "property": "magnetic ground state among collinear orders", "method": {"name": "r²SCAN+rVV10", "program": "dft", "known_error": "On insulators without a U in our tests, it told rightly whether a magnet has a net moment or is an antiferromagnet in 124 of 135, missed measured ordered moments by 0.4 μB on average, and gave an order to 9 of 22 that really have none. Its competing phases and elements may have used any of our builds. Put on one zero, their energies agreed within 0.13 meV per atom in nine of ten, but about one magnetic run in fifty ended in another state."}, "notes": ["The moments are spins alone, and a site's is that within a sphere whose radius is about 0.4 of its atom's shortest bond.", "r²SCAN's large moments can open a gap in a chalcogenide or pnictide of Fe, Co or Ni that is really a metal, as FeSe is, though a real gap may also be over twice as wide."], "caution": "Some of these results are doubtful; see the notes after them.", "structure": {"origin_choice": 2, "cell": {"a": 5.608, "b": 13.537, "c": 24.06}, "sites": [["Rb", "16g", 0.125, 0.125, 0.4448], ["Co", "8a", 0.125, 0.125, 0.125], ["Cr", "8b", 0.125, 0.125, 0.625], ["Se", "32h", 0.119, 0.2797, 0.9312]], "relaxed_in": "r²SCAN+rVV10", "starting_structure": "a calculated one from the Alexandria database"}, "values": {"magnetic_order": "antiferromagnetic", "kind_of_order_is_decided_in_this_method": true, "net_moment_μB_per_formula_unit": 0.0, "site_moments_μB": {"Co": [2.25, -2.25], "Cr": [2.04, -2.04], "Se": [0.13, -0.13]}, "list_of_orders": [{"order": "the ground state's order (spins opposed in all of the Co–Cr pairs at 2.80 Å, all at 6.77 Å and all of the Co–Co pairs at 7.04 Å)", "energy_meV_per_magnetic_atom": -88}, {"order": "spins opposed in all of the Co–Cr pairs at 2.80 Å, all at 6.77 Å and half of the Co–Co pairs at 7.04 Å", "energy_meV_per_magnetic_atom": -86}, {"order": "Co opposed to Cr (spins opposed in all of the Co–Cr pairs at 2.80 Å, all at 6.77 Å and none of the Co–Co pairs at 7.04 Å)", "energy_meV_per_magnetic_atom": -84}, {"order": "parallel spins", "energy_meV_per_magnetic_atom": 0}]}, "ground_state": {"method": "r²SCAN+rVV10", "program": "dft", "energy_above_hull_meV_per_atom": 43}, "notes_on_the_results": {"notes": ["By their coarse meshes of k-points, the list's energies can be several meV off.", "Spins are opposed in all of the Co–Cr pairs at 2.80 Å. The spins form (111) layers 1.3 Å apart, two up and two down.", "This is the lowest state found from 22 collinear starts. The list's distances and energies, per Co or Cr atom, are from rougher runs with fewer k-points, on one structure close to the final one. With the two compared states relaxed and with the full k-points, this state lies 36 meV per Co or Cr atom below parallel spins. The list leaves out further states, from −44 up."]}}